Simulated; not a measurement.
{"formula": "GdCo12B6", "space_group": "R-3m", "property": "relaxed structure and formation energy", "method": {"name": "r²SCAN", "program": "dft", "known_error": "On magnetic metals in our tests, it missed measured formation enthalpies by 0.08 eV per atom and volumes by 2% on average. Its competing phases and elements may have used any of our builds. Put on one zero, their energies agreed within 0.13 meV per atom in nine of ten, but about one magnetic run in fifty ended in another state."}, "notes": ["A learned potential took the relaxation's first steps, and DFT finished it. No distortion of lower symmetry was looked for, except any that an order of spins or orbitals brings, so the crystal may be unstable against one.", "The hull is built from a list of measured and predicted phases of these elements, in the same method. Most of those were relaxed by a learned potential and then loosely by DFT, which in a few left the potential's cell as it was.", "In our tests the cohesive energies of 22 transition metals missed by 0.4 eV per atom on average, and a compound carries its elements' errors in proportion.", "The states at the Fermi level are averaged over about 0.1 eV.", "A label such as Co1 counts that element's sites, in the structure's order.", "Our list of phases has no other structure of this formula, so none was compared.", "r²SCAN puts the magnetic metals Cr, Fe and Co too low in energy beside many of their compounds, so one that has been made can seem unstable, most of all where that element is among its competing phases. In our tests, the formation energies of CoSb, Co₂P, Zr₂Co, HfCo₂, FeGe, FeSi and Cr₃Si lay about 0.1 to 0.2 eV per atom above measured ones, but those of Pt's alloys with Cr or Fe (CrPt₃, FePt, FePt₃ and Fe₃Pt) lay about as far below.", "r²SCAN can give a metal moments that are too large, or that the real one lacks, and can choose the wrong order."], "structure": {"cell": {"a": 9.357, "c": 7.363}, "sites": [["Gd", "3a", 0, 0, 0], ["Co", "18g", 0.367, 0, 0.5], ["Co", "18h", 0.0908, 0.9092, 0.3676], ["B", "18h", 0.1488, 0.8512, 0.6208]], "relaxed_in": "r²SCAN", "before_relaxation": {"source": "a calculated one from the Materials Project", "space_group": "R-3m", "cell": {"a": 9.353, "c": 7.353}, "sites": [["Gd", "3a", 0, 0, 0], ["Co", "18g", 0.367, 0, 0.5], ["Co", "18h", 0.0907, 0.9093, 0.3671], ["B", "18h", 0.1488, 0.8512, 0.6206]]}}, "values": {"formation_energy_eV_per_atom": -0.244, "energy_above_hull_meV_per_atom": 13, "cohesive_energy_eV_per_atom": 5.4, "band_gap_eV": 0.0, "states_at_fermi_level_per_eV_per_atom": 0.58, "unenhanced_sommerfeld_coefficient_mJ_per_K2_per_mol_of_atoms": 1.36, "density_g_per_cm3": 8.29, "volume_Å3_per_atom": 9.79, "magnetic_order": "ferrimagnetic", "kind_of_order_is_decided_in_this_method": true, "net_moment_μB_per_formula_unit": 2.54, "dimensions_of_bonding": 3, "is_polar": false, "nearest_neighbours_Å": {"Co–B": 2.01, "Gd–B": 3.01}, "neighbours": {"Gd": "6 B at 3.01 Å and 18 Co (6 at 3.08 and 12 at 3.22 Å) [6 more B at 3.69 Å]", "Co1": "4 B (2 at 2.01 and 2 at 2.02 Å), 7 Co at 2.46 to 2.51 Å and 2 Gd at 3.22 Å", "Co2": "3 B (1 at 2.09 and 2 at 2.11 Å), 9 Co at 2.44 to 2.55 Å and 1 Gd at 3.08 Å [1 more B at 2.81 Å]", "B": "7 Co at 2.01 to 2.11 Å and 1 Gd at 3.01 Å [BCo₇Gd square antiprism]"}, "lowest_mixture_of_other_formulas": [{"formula": "GdCo4B4", "space_group": "P4_2/n", "share_of_atoms": 0.474, "formation_energy_eV_per_atom": -0.417, "structure_is_by_analogy": true}, {"formula": "Co", "share_of_atoms": 0.316}, {"formula": "CoB", "space_group": "Pnma", "share_of_atoms": 0.21, "formation_energy_eV_per_atom": -0.287, "structure_is_from": "the Materials Project"}], "energy_above_that_mixture_meV_per_atom": 13}, "measured": ["The measured magnetic order is ferrimagnetic, at 5 K, from the spontaneous magnetisation (Arnold et al., Solid State Communications, 2012).", "The measured Curie temperature is 163 K (Arnold et al., Solid State Communications, 2012).", "A real order can be non-collinear, or repeat over a longer distance than any of the few arrangements that are calculated.", "Measured: saturation moment per atom 0.0942 μB (4.2 K, at 5 T).", "Measured: saturation moment per atom 0.0716 μB (4 K, at 2 T).", "Measured: saturation moment per atom 0.111 μB (SrNi12B6 type, 4.2 K)."], "notes_on_the_results": {"notes": ["The formation energy is relative to ferromagnetic hcp Gd, ferromagnetic fcc Co (lower in r²SCAN than its usual form) and α-rhombohedral B.", "The relaxed crystal is itself among the listed phases, one from the Materials Project, and the Materials Project or the COD lists a sample in its space group."]}, "run_times": {"relaxation_and_ground_state": ["r²SCAN single point (19 atoms, 4×4×4 k-mesh, spin-polarised): 22 s on 4 vCPUs (AMD EPYC).", "r²SCAN single point, 60 runs (spin-polarised): from 11 s to 2.5 min (both of those: 19 atoms, 275 k-points, light settings) on 16 vCPUs (AMD EPYC), summing to 49 min.", "r²SCAN single point (19 atoms, 275 k-points, spin-polarised, light settings): 1.7 min on 32 vCPUs (AMD EPYC).", "r²SCAN relaxation, 3 runs (spin-polarised): from 29 s (19 atoms, 208 k-points, 5 steps) to 47 s (19 atoms, 640 k-points, 4 steps) on 16 vCPUs (AMD EPYC), summing to 2.0 min.", "r²SCAN single point with band energies (19 atoms, 640 k-points, bands at 164 k-points, spin-polarised): 52 s on 16 vCPUs (AMD EPYC).", "Together these used 15 vCPU-hours."]}}